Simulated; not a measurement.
{"step": "Ta(NH2)Br* + H* → Ta(NH2)* + HBr*", "face": "ε-TaN(10-11)", "about": "Part of a network of reactions for the thermal atomic layer deposition of TaN on itself. The slab was cut from the crystal at rev-vdW-DF2's lattice (a = 5.210, c = 2.913 Å), and is 9.2 Å thick, with its lowest 58% of atoms held and N outermost. In rev-vdW-DF2 it had the lowest surface energy of 12 endings with the film's own formula, of 4 low-index faces that aren't polar, each in its smallest cell. In rev-vdW-DF2's tests of this slab with Cl, CO and an adatom, a finer k-mesh than the energies' moved an energy of adsorption by up to 0.02 eV (0.7%), a wider cell (where the site was the same) by 0.006 eV (0.3%), and more held layers by 0.03 eV (1.1%), where the percentages are of those energies' mean size. Vibrations are taken on a rigid slab, so by the reduced mass the stretch of a bond to one of its N, other than H's, can be a quarter or more too low. The film is taken to be this form of the crystal, though it may grow in another, or be amorphous.", "method": "Plane-wave PAW DFT in our DFT code. rev-vdW-DF2 made the structures and vibrations, from starts that learned potentials proposed, and r²SCAN+rVV10, optB88-vdW and RPBE are single points on those structures. optB88-vdW is close kin to rev-vdW-DF2, so their agreement shows little, and RPBE has no dispersion, so it binds large fragments too weakly. A star marks what is adsorbed. Each fragment is alone in its cell on a clean face, where a film that grows is crowded and rough. Energies are electronic, with no zero-point energy unless they say so. The slab is Ta48N48, with its lowest 56 atoms held, in a cell of 1.12 nm² by 25 Å, with a dipole correction. Its k-mesh is 2×2 shifted for structures and 3×3 shifted for energies, which are extrapolated from a Gaussian smearing of 0.2 eV. Each energy had a search for lower electronic states. rev-vdW-DF2's also tested for a magnet, and the other methods have spin only where it found one. Wavenumbers are with the slab held still, so by the reduced mass the stretch of a bond to one of its atoms is too low, by up to about half where that atom is much the lighter. Reactants and products are each at their lowest found, and apart, from runs that aren't among those timed here. Atoms count as bonded within 1.22 times the sum of their covalent radii plus 0.1 Å, and hollows of different stacking aren't told apart.", "search": "The learned potential PET-MAD began 36 scans and 80 guesses with the bonds half made, and refined the lowest. DFT tried 1 of the lowest paths, and a lower one may exist. Moves between sites and conformers are taken to be faster than the step. One calculator jumped between all these structures, which is the likely cause of any warning on its trajectory's energy.", "known_errors": ["Against 15 barriers of small molecules on Ru, Rh, Ir and NiAl, derived from measurements (three are those of functionals that match molecular beams, one of them RPBE), the mean absolute error was 0.41 eV (46% of the mean size) in rev-vdW-DF2, 0.50 (55%) in r²SCAN+rVV10, 0.35 (39%) in optB88-vdW and 0.16 (18%) in RPBE. On average rev-vdW-DF2 put the 7 from the gas 0.56 eV (77%) too low, the 5 splittings on the surface 0.29 eV (31%) too low and the 3 recombinations 0.28 eV (22%) too high. In rev-vdW-DF2, 29 differences between them of over 0.2 eV (0.87 on average) were 58% off, and 86% had the right sign. So rev-vdW-DF2 missed our pass mark (0.2 eV and 25%, with differences under 50% off and 85% right in sign). RPBE met it. Trends between faces are barely tested. No measured case had a halogen, a precursor or a large ligand, or was on Mo or a silicide.", "In all 26 whole reactions that were checked against tabulated enthalpies (of metal halides, carbonyls and RuO₄), all four methods put the way from the gaseous precursor to the film too far uphill, by a mean 1.6 to 1.9 eV a molecule (47% to 57% of the mean size). Their spread doesn't show this error, and how it's shared among the steps is unknown.", "A random 162 steps were searched again on PET-MAD alone, about three times as hard and from another seed. In rev-vdW-DF2 its top was over 0.1 eV lower (about 14% of a typical barrier) in 24, and that much higher in 11. Only 10 of the lower ones were converged saddles that lead to the products, and those were at most 0.5 eV lower.", "As a test of the program alone, VASP made r²SCAN+rVV10 single points on the same structures for 1099 steps of smaller fragments without spin. Its barriers differed from our DFT code's by a mean 0.004 eV (0.6% of their mean size), and by at most 0.03."], "outcome": "On the lowest proposed path DFT found no saddle, and its products relaxed straight back to the reactants. The path may rise further, so the barrier is a lower bound for it. The top is no stationary point: DFT relaxed it with its reacting coordinates held where PET-MAD's path was highest, and with springs on any other bond within the adsorbate that was about to part.", "reaction_energy_eV": {"rev-vdW-DF2": 2.87, "r²SCAN+rVV10": 3.09, "optB88-vdW": 2.91, "RPBE": 3.03, "range": "0.22 eV, 7% of their mean size (0.22 eV without RPBE)", "signs": "agree"}, "in_rev-vdW-DF2": {"apart": {"Ta(NH2)Br*": "Ta to 2 N and 4 Ta; N to 1 Ta", "H*": "H to 2 Ta", "Ta(NH2)*": "Ta to 2 N and 4 Ta; N to 1 Ta", "HBr*": "Br to 1 Ta"}, "along_the_path": {"before": {"eV_against_the_top_on_the_structures_mesh": -3.1, "parting_Ta1–Br2_Å": 2.47, "forming_Br2–H6_Å": 4.12, "bonded": "Ta to 2 N and 4 Ta; N to 1 Ta; H to 2 Ta"}, "top": {"eV_against_the_top_on_the_structures_mesh": 0.0, "parting_Ta1–Br2_Å": 4.97, "forming_Br2–H6_Å": 1.43, "bonded": "Ta to 2 N and 4 Ta; N to 1 Ta"}}, "at_the_top": {"bonds_to_the_slab_Å": {"Ta1–N(s)": [1.97, 2.06], "Ta1–Ta(s)": [2.78, 2.83, 3.14, 3.15], "N3–Ta(s)": [2.44]}, "own_bonds_Å": {"Ta1–N3": 2.09, "N3–H4": 1.02, "N3–H5": 1.02, "Br2–H6": 1.43}, "bader_charge_e": 0.58, "bader_charges_e": {"Ta1": 1.28, "Br2": -0.22, "N3": -1.3, "H4": 0.38, "H5": 0.37, "H6": 0.08}, "work_function_eV": {"clean": 4.28, "with_it": 4.02}, "d_band_centre_of_the_bonded_atoms_when_clean_eV": 0.95, "largest_move_of_a_slab_atom_Å": 0.21, "wavenumbers_cm-1": "330i 221i 25 34 74 103 137 182 196 238 528 563 655 698 1484 2252 3351 3431", "structure_Å": "Ta1 0.00 0.00 0.90; Br2 4.32 -1.66 2.72; N3 0.27 1.95 1.60; H4 -0.48 2.54 1.98; H5 1.16 2.24 2.00; H6 3.79 -1.71 1.40; Ta(s) -1.72 0.08 -1.28; Ta(s) 0.27 2.67 -0.73; Ta(s) 0.28 -2.60 -0.86; N(s) 0.36 0.60 -0.94; Ta(s) 2.46 -0.06 -0.50; N(s) -1.20 -1.51 0.18"}}, "run_times": ["a search for a fragment's poses with the learned potential PET-MAD (101 atoms): 522 s on 16 vCPUs (AMD EPYC).", "a search for a step's saddles with the learned potential PET-MAD (102 atoms): 1,986 s on 16 vCPUs (Intel Xeon).", "rev-vdW-DF2 search for a saddle and its ends in our DFT code, with the learned potential PET-MAD choosing the steps (102 atoms): 1,960 s on 16 vCPUs (Intel Xeon).", "rev-vdW-DF2 relaxation of a slab in our DFT code (96 atoms): 72 s on 16 vCPUs (AMD EPYC).", "rev-vdW-DF2 single point on a slab in our DFT code, with a search for lower electronic states, 3 runs (96 to 102 atoms): 51 to 1,028 s each on 16 vCPUs (AMD EPYC, Intel Xeon).", "r²SCAN+rVV10 single point on a slab in our DFT code, with a search for lower electronic states, 2 runs (96 to 102 atoms): 215 to 514 s each on 16 vCPUs (AMD EPYC, Intel Xeon).", "optB88-vdW single point on a slab in our DFT code, with a search for lower electronic states, 2 runs (96 to 102 atoms): 78 to 209 s each on 16 vCPUs (AMD EPYC, Intel Xeon).", "RPBE single point on a slab in our DFT code, with a search for lower electronic states, 2 runs (96 to 102 atoms): 153 to 219 s each on 16 vCPUs (Intel Xeon).", "rev-vdW-DF2 force constants of an adsorbate by finite differences in our DFT code (102 atoms): 927 s on 16 vCPUs (AMD EPYC)."]}